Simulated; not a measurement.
{"formula": "FeGeO3", "space_group": "C2/c", "property": "lattice thermal conductivity", "of": {"temperature_K": 600}, "method": {"name": "the phonons' Boltzmann equation with three-phonon, four-phonon and isotope scattering but none by spins, and wave-like tunnelling between branches, on forces from r²SCAN+U", "program": "The DFT code, phono3py 4.13 and FourPhonon 1.3, with our own scripts for the force constants", "known_error": "In our test of r²SCAN near 300 K on 44 crystals that are bonded in three dimensions, it lay typically 13% above single crystals' measured values and 50% above polycrystals', and one in ten was off by a factor of 2. None of those was a metal or a magnet, or held hydrogen."}, "notes": ["The conductivity is a mean over directions, for the perfect lattice as it is at 0 K, whether or not that survives to this temperature.", "The force constants were fitted to the forces in 36 randomly displaced supercells, with Born charges found by perturbation theory with PBEsol+U, on the crystal as relaxed in that, with a U of 3.5 eV on Fe.", "The forces are those of the antiferromagnetic state that was calculated, at 0 K. Heat that the spins carry is left out, and so is their scattering of phonons. That scattering would lower the lattice's part, above all where the spins are disordered. In our test at 300 K, MnF₂, MnO and MnTe, and NiO and Fe₂O₃ with a U, came out at 0.7 to 1.4 times their measured conductivities, but Cr₂O₃ at 3.4 times.", "The strongest bonds set the cubic forces' share, which says little of a loosely held atom.", "The carriers' medians are weighted by the heat that each mode carries, and that of the free path needn't be the product of the other two. These medians follow whichever modes still carry the heat, so more scattering can raise them.", "Branches are counted from the lowest at each wavevector.", "The phonons' mesh has 350 wavevectors, and a listed mode's share of the heat is that of all its equivalent wavevectors together. The modes nearest Γ also stand for the longer waves that the mesh misses, so their shares, and those of the lowest frequencies, depend on the mesh.", "Tunnelling between branches is in the conductivity, and is left out of the shares of the heat and of the medians.", "The grains' walls are taken to scatter every phonon. The values by axis within one grain have the bulk crystal's tunnelling.", "An element's sites are numbered in the order in which the structure lists them.", "The heat capacity and the diffusivity too are the vibrations' alone.", "Wavevectors q are in the reciprocal axes of the conventional cell.", "The remaining notes are on the crystal's structure and ground state.", "In our tests on oxides, the gap in r²SCAN with a U missed measured ones by 0.5 eV on average, and was about as often too wide as too narrow.", "r²SCAN+U can choose the wrong magnetic order, or give one to a crystal that really has none."], "structure": {"cell": {"a": 9.823, "b": 9.163, "c": 5.211, "beta": 101.79}, "sites": [["Fe", "4e", 0, 0.0914, 0.25], ["Fe", "4e", 0, 0.7294, 0.25], ["Ge", "8f", 0.1994, 0.4078, 0.2834], ["O", "8f", 0.1159, 0.2596, 0.1186], ["O", "8f", 0.1195, 0.09, 0.6415], ["O", "8f", 0.1413, 0.4346, 0.5851]], "relaxed_in": "r²SCAN+U (U = 2.5 eV on Fe)", "starting_structure": "a measured one from the Crystallography Open Database"}, "values": {"conductivity_W_per_m_K": 3.8, "conductivity_by_axis_W_per_m_K": {"a": 3.4, "b": 3.2, "c": 4.5}, "principal_conductivities_W_per_m_K": [3.1, 3.2, 5.1], "isotopically_pure_conductivity_W_per_m_K": 3.8, "conductivity_in_100_nm_grains_W_per_m_K": 3.0, "conductivity_by_axis_within_one_100_nm_grain_W_per_m_K": {"a": 2.8, "b": 2.4, "c": 3.6}, "frequency_below_which_heat_is_carried_in_100_nm_grains_cm-1": {"50%": 77, "90%": 221}, "percent_of_heat_by_the_lowest_three_branches_in_100_nm_grains": 69, "lattice_thermal_diffusivity_mm2_per_s": 1.2, "isochoric_heat_capacity_MJ_per_m3_K": 3.31, "heat_carriers": {"median_free_path_nm": 20, "median_speed_km_per_s": 3.1, "median_lifetime_ps": 5.5, "percent_of_heat_capacity_that_carries_half_the_heat": 0.61}, "frequency_below_which_heat_is_carried_cm-1": {"50%": 65, "90%": 193}, "percent_of_heat_by_frequency_cm-1": {"0 to 50": 34, "50 to 100": 41, "100 to 150": 10, "150 to 200": 6, "200 to 250": 4, "250 to 300": 2, "over 300": 4}, "percent_of_heat_by_branch": {"1": 21, "2": 32, "3": 23, "4": 3, "5": 2, "6": 1, "7 to 60": 18}, "modes_that_carry_the_most_heat": [{"branch": 2, "at": "q = (0, 1/5, 0)", "equivalent_wavevectors": 2, "frequency_cm-1": 26, "speed_km_per_s": 3.5, "lifetime_ps": 62, "percent_of_heat": 4.3}, {"branch": 3, "at": "q = (1/5, 0, 0)", "equivalent_wavevectors": 2, "frequency_cm-1": 46, "speed_km_per_s": 6.6, "lifetime_ps": 16, "percent_of_heat": 3.5}, {"branch": 3, "at": "q = (0, 0, 1/7)", "equivalent_wavevectors": 2, "frequency_cm-1": 64, "speed_km_per_s": 6.8, "lifetime_ps": 11, "percent_of_heat": 3.5}, {"branch": 3, "at": "q = (0, 1/5, 1/7)", "equivalent_wavevectors": 4, "frequency_cm-1": 77, "speed_km_per_s": 6.2, "lifetime_ps": 7.1, "percent_of_heat": 3.0}, {"branch": 2, "at": "q = (0, 0, 1/7)", "equivalent_wavevectors": 2, "frequency_cm-1": 33, "speed_km_per_s": 3.5, "lifetime_ps": 28, "percent_of_heat": 2.4}, {"branch": 3, "at": "q = (0, 1/5, 0)", "equivalent_wavevectors": 2, "frequency_cm-1": 42, "speed_km_per_s": 5.7, "lifetime_ps": 13, "percent_of_heat": 2.3}, {"branch": 2, "at": "q = (0, 1/5, 1/7)", "equivalent_wavevectors": 4, "frequency_cm-1": 39, "speed_km_per_s": 3.2, "lifetime_ps": 19, "percent_of_heat": 2.2}, {"branch": 1, "at": "q = (1/5, 1/5, 0)", "equivalent_wavevectors": 4, "frequency_cm-1": 31, "speed_km_per_s": 3.1, "lifetime_ps": 21, "percent_of_heat": 1.9}], "heat_capacity_weighted_anharmonic_linewidth_percent_of_frequency": 3.8, "cubic_forces_at_classical_thermal_displacements_percent_of_harmonic": 22, "four_phonon_percent_of_heat_carrying_phonons_scattering": 9, "tunnelling_percent_of_conductivity": 17}, "ground_state": {"method": "r²SCAN+U", "program": "dft", "energy_above_hull_meV_per_atom": 8, "magnetic_order": "antiferromagnetic"}, "notes_on_the_results": {"notes": ["The direction of the lowest principal value lies 22° from a.", "The conductivity would be 9% higher without four-phonon scattering, and unchanged in the relaxation-time approximation.", "Our own correction for the longest sound waves, which phono3py's mesh samples poorly, gives 13% of the conductivity.", "Tunnelling isn't calculated again for the mean values without four-phonon scattering, with one isotope of each element and in grains, but is held at 0.63 W/(m K).", "By the fitted force constants, the lowest optical mode at Γ is 103 cm⁻¹, with 54% of its kinetic energy on Ge, 28% on Fe (17% on Fe2 and 11% on Fe1) and 18% on O; and the lowest mode of the waves that double the cell, at q = (1/2, 1/2, 0), is 70 cm⁻¹, with 39% of its kinetic energy on Ge, 39% on Fe (22% on Fe1 and 17% on Fe2) and 22% on O.", "A separate calculation of its harmonic spectrum, by frozen waves, found no imaginary mode at its own wavevectors."]}, "run_times": {"this_property": ["Drawing of randomly displaced supercells: 3 s on 4 vCPUs (Intel Xeon).", "r²SCAN+U single point, 40 runs (spin-polarised): from 2.2 min (200 atoms, 2 k-points) to 19 min (200 atoms, 9 k-points) on 16 vCPUs (AMD EPYC), summing to 4.0 h.", "PBEsol+U single point, 4 runs (40 atoms, spin-polarised): from 16 s (24 k-points) to 31 s (96 k-points) on 16 vCPUs (AMD EPYC), summing to 87 s.", "PBEsol+U search for the lowest filling of the orbitals (40 atoms, 6 k-points, spin-polarised, light settings): 97 s on 4 vCPUs (AMD EPYC).", "PBEsol+U relaxation, 2 runs (40 atoms, spin-polarised): 24 s (54 k-points, 2 steps) and 41 s (24 k-points, 6 steps) on 16 vCPUs (AMD EPYC).", "PBEsol+U single point with band energies, 2 runs (40 atoms, 84 k-points, spin-polarised): 40 s (bands at 21 k-points) and 87 s (bands at 107 k-points) on 16 vCPUs.", "PBEsol+U DFPT permittivity and Born charges with their ground state (40 atoms, 54 k-points, 96-point k-mesh for the field's response in a reduced basis, spin-polarised): 16 min on 32 vCPUs (AMD EPYC).", "phono3py and FourPhonon, phonon Boltzmann transport with three-phonon scattering and randomly sampled four-phonon processes, after a fit of force constants to given forces (20 atoms, 350 three-phonon q-points): 5.8 min on 16 vCPUs (Intel Xeon).", "Together these used 75 vCPU-hours."]}}